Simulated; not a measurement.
{"formula": "SiO2", "space_group": "C2/c", "property": "Bader charges", "method": {"name": "r²SCAN, with Bader's analysis of the density", "program": "our DFT code", "known_error": "In our tests on over 100 crystals, our DFT code's and VASP's mean charges of an element differed by 0.01 e in the median, and by about 0.3 e at most, in perchlorates, where our DFT code's match a calculation with all the electrons."}, "notes": ["A Bader charge is not an oxidation state: in a salt it's usually smaller, and in an alloy it also counts how the atoms share the space.", "Our own script averages the atoms' charges, and gives any maximum of the density on a bond between two like atoms of a non-metal or metalloid to those atoms.", "The remaining notes are on the crystal's structure and ground state.", "A crystal with this formula and space group has been made, but this one began from another, predicted structure, and needn't have the same arrangement of atoms.", "The gap in r²SCAN is typically 20 to 30% too narrow, by our tests."], "caution": "The crystal's structure or ground state is in some doubt; see the notes after the results.", "structure": {"cell": {"a": 10.795, "b": 8.566, "c": 5.103, "beta": 114.13}, "sites": [["Si", "8f", 0.1575, 0.1003, 0.8659], ["O", "4c", 0.25, 0.25, 0], ["O", "4e", 0, 0.8488, 0.25], ["O", "8f", 0.1902, 0.0355, 0.6043]], "relaxed_in": "r²SCAN", "starting_structure": "a calculated one from the Alexandria database"}, "values": {"mean_charges_e": {"Si": 3.37, "O": -1.69}, "mean_basin_volumes_Å3": {"Si": 2.7, "O": 18.5}}, "ground_state": {"method": "r²SCAN", "program": "our DFT code", "energy_above_hull_meV_per_atom": 19, "magnetic_order": "none"}, "notes_on_the_results": {"notes": ["The basins leave out 26% of the cell, where the density is under 0.001 electrons per bohr³.", "The remaining notes are on the crystal's structure and ground state.", "The crystal lies 19 meV per atom above another structure of this formula, a measured one (COD 9005017) in space group P3_221."]}, "run_times": {"this_property": ["Our DFT code, r²SCAN single point with Bader charges (12 atoms, 180 k-points): 33 s on 4 vCPUs (Intel Xeon)."]}}